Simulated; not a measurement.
{"formula": "AgCu2F6", "space_group": "C2/m", "property": "electric field gradients and quadrupole couplings", "method": {"name": "r²SCAN+U (U = 3 eV on Cu)", "program": "dft", "known_error": "In our tests on 74 crystals, none a known magnet or with a U, 83 quadrupole couplings lay typically 10% from the measured ones, but small ones can be far off, and in four salts with nearly degenerate d orbitals Fe's Mössbauer splittings were mostly 1.6 to 3 times too large."}, "notes": ["The gradients are for atoms at rest. Vzz is the tensor's principal value of largest size. A coupling is the size of eQVzz/h, for the isotope's tabulated quadrupole moment Q (Stone, IAEA, INDC(NDS)-0833, 2021). A site's number counts its element's sites in the structure's order.", "The gradients are those of the magnetic state, whose order, uneven filling of the orbitals or slight distortion can give a site a gradient or an asymmetry that the structure's symmetry forbids. Where it makes a site's atoms differ, the largest is given. An NQR line leaves out the hyperfine field of that order, which would split it.", "The remaining notes are on the crystal's structure and ground state.", "r²SCAN+U can choose the wrong magnetic order, or give one to a crystal that really has none.", "Where Cu is beyond divalent, the gap and the moments can be false: r²SCAN with a U gave both to LaCuO₃, whose films are paramagnetic metals (Wang et al., arXiv:2504.07369, 2025).", "With a U, an order of the d orbitals can distort a crystal far more than it really does."], "caution": "The crystal's structure or ground state is in some doubt; see the notes after the results.", "values": {"sites": {"Ag": {"Vzz_1e21_V_per_m2": -17.8, "asymmetry": 0.01}, "Cu": {"Vzz_1e21_V_per_m2": -22.2, "asymmetry": 0.06, "Vzz_axis": "at 88° to its shortest bond (to F)", "isotope": "63Cu", "quadrupole_coupling_size_MHz": 118, "highest_NQR_line_MHz": 59.2}, "F1": {"Vzz_1e21_V_per_m2": -9.24, "asymmetry": 0.3}, "F2": {"Vzz_1e21_V_per_m2": 12.0, "asymmetry": 0.78}}}, "structure": {"cell": {"a": 5.717, "b": 8.528, "c": 4.704, "beta": 90.84}, "sites": [["Ag", "2a", 0, 0, 0], ["Cu", "4h", 0, 0.3312, 0.5], ["F", "4i", 0.3774, 0, 0.7222], ["F", "8j", 0.1446, 0.1755, 0.2693]], "relaxed_in": "r²SCAN+U (U = 3 eV on Cu)", "starting_structure": "a calculated one from the Alexandria database"}, "ground_state": {"method": "r²SCAN+U", "program": "dft", "energy_above_hull_meV_per_atom": 21, "magnetic_order": "antiferromagnetic"}, "notes_on_the_results": {"notes": ["By Löwdin's projections, Cu's d orbitals hold 9.15 electrons, and dxy + dx²−y² − (dxz + dyz)/2 − dz² is −0.76, with z along the axis of Vzz. These counts move charge from anions to cations, so they compare only between sites with like neighbours, and to about 0.03 electron. A positive imbalance makes Vzz more positive, but uneven p orbitals, which aren't counted, often outweigh it.", "The remaining notes are on the crystal's structure and ground state.", "The crystal's relaxation began in space group P-31m with 9 atoms in the primitive cell, and didn't keep that symmetry.", "The electrons with a U may settle in several states, and this is the lowest that a search found in this cell.", "The crystal has moments on Ag, which has no U, and in our tests on such compounds the gap in r²SCAN+U was typically a third of HSE06's."]}, "run_times": {"this_property": ["r²SCAN+U single point with electric field gradients (18 atoms, 192 k-points, spin-polarised): 40 s on 16 vCPUs (AMD EPYC).", "r²SCAN+U single point (18 atoms, 192 k-points, spin-polarised): 43 s on 16 vCPUs (AMD EPYC).", "Together these used 22 vCPU-minutes."]}}